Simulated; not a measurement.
{"formula": "Zn2Ti3O8", "space_group": "C2/m", "property": "vacancy", "of": {"defect": "Zn vacancy", "charge": 0}, "method": {"name": "r²SCAN supercell, relaxed in a fixed cell", "program": "dft", "known_error": "In 25 pure metals the vacancy's energy was 0.3 eV from the measured one on average and up to 1.1 eV off, and five vacancies other than O's in compounds with a gap were 0.2 to 1.1 eV too low; no alloy or metallic compound was checked, and of magnetic compounds only two oxides, whose O vacancies were 0.3 and 0.9 eV too high."}, "notes": ["Only the neutral defect was calculated, though in a crystal with a gap a charged one may cost less.", "The remaining notes are on the crystal's structure and ground state.", "The gap in r²SCAN is typically 20 to 30% too narrow, by our tests."], "structure": {"cell": {"a": 10.193, "b": 5.997, "c": 5.074, "beta": 111.5}, "sites": [["Zn", "4i", 0.3157, 0, 0.846], ["Ti", "2a", 0, 0, 0], ["Ti", "4h", 0, 0.2661, 0.5], ["O", "4i", 0.1112, 0, 0.7495], ["O", "4i", 0.3898, 0, 0.2744], ["O", "8j", 0.1062, 0.2319, 0.2573]], "relaxed_in": "r²SCAN", "starting_structure": "a calculated one from the Alexandria database"}, "values": {"formation_energy_with_its_atom_put_in_its_element_eV": null, "element_as": null, "change_of_net_moment_muB": null}, "ground_state": {"method": "r²SCAN", "program": "dft", "energy_above_hull_meV_per_atom": 47, "magnetic_order": "none"}, "notes_on_the_results": {"notes": ["Its energy isn't settled. It changes the moments of atoms over 5.1 Å away by up to 0.6 μB, so either its own holes or electrons have settled far from it, or the whole supercell has turned magnetic. In a supercell of 78 atoms that repeats every 10.1 Å, the calculation gave 6.19 eV for the vacancy, against hcp Zn (space group P6_3/mmc). The cell's net moment changed by 2.00 μB. A lone vacancy's energy in this crystal may be very different, so nothing here counts as a value. A learned potential (PET-OMat) gave DFT its first guess. Four further starting structures for DFT had a new bond between two of the vacancy's anions. Those gave no clearly lower form.", "The remaining notes are on the crystal's structure and ground state.", "The crystal lies 47 meV per atom above another structure of this formula, one from the Materials Project in space group P4_332."]}, "run_times": {"this_property": ["The learned potential PET-OMat, relaxations of a supercell with a vacancy (77 atoms, 1 defect position): 48 s on 16 vCPUs (Intel Xeon).", "r²SCAN relaxation in a fixed cell, 8 runs (8 k-points): from 19 s (77 atoms, 10 steps) to 1.8 min (77 atoms, spin-polarised, 14 steps) on 16 vCPUs, summing to 7.1 min.", "r²SCAN single point, 16 runs: from 17 s (77 atoms, 8 k-points, spin-polarised) to 2.1 min (77 atoms, 3×3×3 k-mesh, spin-polarised) on 16 vCPUs, summing to 14 min.", "r²SCAN single point, 2 runs (13 atoms): 8 s (48 k-points) and 16 s (162 k-points) on 4 vCPUs (Intel Xeon).", "Together these used 5.8 vCPU-hours.", "Its runs, timed or not, include those on the perfect crystal, but not any shared ones behind its element's energy."]}}